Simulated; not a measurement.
{"formula": "TlSmSe2", "space_group": "R-3m", "property": "phonon spectrum", "method": {"name": "harmonic phonons by finite displacements in r²SCAN+rVV10", "program": "Our DFT code for the forces and phonopy 4.13 for the interpolation, with our own scripts for the force constants and sums", "known_error": "In our tests of r²SCAN on insulators without moments, the highest optical frequency at Γ, without any longitudinal shift, was typically 1.3% from the measured one (91 crystals) and the entropy at 298 K 1.2% (62), with nine in ten within about 6 and 4%, but one soft polar mode was 30% too low."}, "notes": ["The force constants are from frozen waves at 8 distinct wavevectors, on a superlattice that is at least 16 Å across.", "The LO–TO splitting is from Born charges and ε∞ found by perturbation theory in our DFT code with r²SCAN.", "The optical frequencies at Γ are without the shift of the longitudinal modes.", "The sums over the modes are given whether or not the crystal survives to each temperature, and leave out anharmonicity and thermal expansion.", "The sums also lack the part of the 4f electrons that are held in the core.", "An instability between the calculated wavevectors could be missed, as could a weak one to a uniform strain.", "The Debye temperature is that of a Debye spectrum with the same mean frequency, and can lie far from the usual one, which rests on the sound waves.", "The dispersion's lines are in the reciprocal axes of the conventional cell, and run from Γ up to the wave that doubles the primitive cell. A point with * is interpolated, which is least sure for the lowest branches, and can make a real mode imaginary. At ζ = 0 the longitudinal modes have their shift for that direction.", "Wavevectors q are in the reciprocal axes of the conventional cell.", "The vibrations are calculated without spin–orbit coupling, which can shift them with such heavy atoms.", "Our tests of these vibrations against measurement had no crystal with a partly filled 4f shell in the core.", "The remaining notes are on the crystal's structure and ground state.", "Sm is calculated as trivalent, with its 4f electrons held in the core, so their moment and levels are left out. Its PAW file is pslibrary's, regenerated with an added f projector that was set by agreement with VASP.", "Sm's empty 4f level may really lie below the conduction band, and narrow the gap.", "The gap in r²SCAN+rVV10 is typically 20 to 30% too narrow, by our tests.", "The ground state's values with spin–orbit coupling are our DFT code's without it, plus the changes that VASP finds in r²SCAN, since our DFT code can't add it with our PAW files that hold 4f electrons in the core."], "structure": {"cell": {"a": 4.217, "c": 23.036}, "sites": [["Tl", "3a", 0, 0, 0], ["Sm", "3b", 0, 0, 0.5], ["Se", "6c", 0, 0, 0.2369]], "relaxed_in": "r²SCAN+rVV10", "starting_structure": "a calculated one from the Materials Project"}, "values": {"has_imaginary_modes": false, "highest_frequency_cm-1": 197, "optical_frequencies_at_gamma_cm-1": [45, 45, 66, 124, 124, 131, 131, 161, 163], "highest_longitudinal_frequency_at_gamma_cm-1": 197, "frequencies_at_zone_boundary_cm-1": {"q = (0, 0, 3/2)": [34, 34, 38, 38, 62, 68, 126, 126, 128, 128, 164, 196], "q = (0, 1/2, 1)": [36, 38, 43, 66, 71, 110, 126, 128, 134, 138, 153, 162], "q = (1/2, 0, 1/2)": [38, 40, 53, 67, 72, 112, 116, 124, 129, 144, 159, 167]}, "dispersion_cm-1": {"(ζ, 0, 0)": {"ζ = 0": [0, 0, 0, 45, 47, 66, 124, 131, 131, 161, 163, 190], "ζ = 3/8*": [37, 41, 48, 67, 68, 104, 125, 128, 129, 139, 153, 174], "ζ = 3/4": [27, 31, 43, 55, 65, 82, 126, 130, 136, 148, 153, 170], "ζ = 9/8*": [29, 33, 44, 46, 55, 69, 126, 128, 131, 140, 163, 186], "ζ = 3/2": [36, 38, 43, 66, 71, 110, 126, 128, 134, 138, 153, 162]}, "(ζ, ζ, 0)": {"ζ = 0": [0, 0, 0, 45, 47, 66, 124, 131, 131, 161, 163, 190], "ζ = 1/6*": [33, 39, 45, 64, 68, 88, 128, 130, 136, 145, 149, 177], "ζ = 1/4": [39, 40, 46, 63, 85, 105, 129, 132, 134, 144, 145, 162], "ζ = 1/3*": [38, 46, 46, 65, 104, 105, 122, 126, 133, 150, 151, 159], "ζ = 1/2": [36, 38, 43, 66, 71, 110, 126, 128, 134, 138, 153, 162]}, "(0, 0, ζ)": {"ζ = 0": [0, 0, 0, 45, 45, 97, 124, 124, 131, 131, 161, 197], "ζ = 3/8*": [11, 11, 17, 44, 44, 94, 124, 124, 130, 130, 162, 197], "ζ = 3/4*": [21, 21, 34, 43, 43, 88, 125, 125, 130, 130, 163, 197], "ζ = 9/8*": [29, 29, 40, 40, 50, 78, 126, 126, 129, 129, 164, 196], "ζ = 3/2": [34, 34, 38, 38, 62, 68, 126, 126, 128, 128, 164, 196]}}, "density_of_states": {"bin_width_cm-1": 10, "percent_of_modes": [0, 0, 2, 12, 11, 2, 10, 3, 2, 2, 4, 2, 15, 11, 8, 7, 5, 2, 1, 0]}, "mean_frequency_cm-1": 100, "mean_frequency_by_element_cm-1": {"Tl": 44, "Sm": 105, "Se": 126}, "debye_temperature_of_the_mean_frequency_K": 192, "widest_gap_cm-1": 0, "zero_point_energy_meV_per_atom": 18.6, "vibrational_free_energy_meV_per_atom": {"50 K": 17, "100 K": 8, "200 K": -23, "298 K": -66, "600 K": -243, "1000 K": -537}, "vibrational_entropy_J_per_K_mol_atoms": {"50 K": 9.7, "100 K": 21.7, "200 K": 37.3, "298 K": 46.9, "600 K": 64.1, "1000 K": 76.8}, "isochoric_heat_capacity_J_per_K_mol_atoms": {"50 K": 13.5, "100 K": 20.6, "200 K": 23.7, "298 K": 24.4, "600 K": 24.8, "1000 K": 24.9}, "isochoric_specific_heat_at_298_K_J_per_g_K": 0.19, "mean_on_site_force_constant_N_per_m": {"Tl": 26, "Sm": 113, "Se": 79}, "rms_displacement_along_one_axis_at_298_K_Å": {"Tl": 0.149, "Sm": 0.096, "Se": 0.1}, "rms_displacement_along_one_axis_at_0_K_Å": {"Tl": 0.045, "Sm": 0.037, "Se": 0.044}, "rms_displacement_by_axis_at_298_K_Å": {"Tl": {"c": 0.147, "perpendicular to c": 0.15}, "Sm": {"c": 0.108, "perpendicular to c": 0.089}, "Se": {"c": 0.102, "perpendicular to c": 0.099}}}, "ground_state": {"method": "r²SCAN+rVV10", "program": "our DFT code", "energy_above_hull_meV_per_atom": 0, "magnetic_order_without_4f_moments": "none"}, "notes_on_the_results": {"notes": ["The zone's boundary is listed only where a wave doubles the cell. The softest mode there has 99% of its kinetic energy on Tl, and moves the atoms mostly perpendicular to c. Tl moves furthest.", "The spectrum has no gap wider than 6 cm⁻¹."]}, "run_times": {"this_property": ["Our DFT code, r²SCAN+rVV10 single point, 7 runs (4 atoms, 256 k-points): 9 to 28 s each on 4 vCPUs (AMD EPYC), summing to 2.8 min.", "Our DFT code, r²SCAN+rVV10 single point, 27 runs: from 13 s (8 atoms, 128 k-points) to 49 s (16 atoms, 64 k-points) on 16 vCPUs (AMD EPYC), summing to 13 min.", "Our DFT code, r²SCAN DFPT permittivity and Born charges with their ground state (4 atoms, 196 k-points, 256-point k-mesh for the field's response in a reduced basis, 2,376-point k-mesh for the sum of the electric susceptibility): 4.3 min on 4 vCPUs (AMD EPYC).", "phonopy, phonon spectrum and thermal properties from given force constants (4 atoms): 2 s on 4 vCPUs (AMD EPYC).", "phonopy, phonon density of states from given force constants (4 atoms): 2 s on 4 vCPUs (AMD EPYC).", "phonopy, phonon dispersion from given force constants (4 atoms): 2 s on 4 vCPUs (AMD EPYC).", "Together these used 3.9 vCPU-hours."]}}